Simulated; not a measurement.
{"formula": "Ti3Pt4Si4", "space_group": "Immm", "property": "electric field gradients and quadrupole couplings", "method": {"name": "r²SCAN", "program": "dft", "known_error": "These runs use the DFT code's usual PAW data, as the ground state did."}, "notes": ["The gradients are for atoms at rest. Vzz is the tensor's principal value of largest size. A coupling is the size of eQVzz/h, for the isotope's tabulated quadrupole moment Q (Stone, IAEA, INDC(NDS)-0833, 2021). A site's number counts its element's sites in the structure's order.", "Spin–orbit coupling is left out, which can move the gradients at and beside Pt. In our tests it moved some heavy elements' by next to nothing, and Bi's in Bi₂Se₃ by over half.", "We haven't compared a gradient at Pt with measurement, so the known error doesn't cover it.", "The gradients are those of the magnetic state, whose order, uneven filling of the orbitals or slight distortion can give a site a gradient or an asymmetry that the structure's symmetry forbids. Where it makes a site's atoms differ, the largest is given. An NQR line leaves out the hyperfine field of that order, which would split it.", "The remaining notes are on the crystal's structure and ground state.", "r²SCAN can give a metal moments that are too large, or that the real one lacks, and can choose the wrong order."], "caution": "Some of these results are doubtful; see the notes after them.", "structure": {"cell": {"a": 3.88, "b": 6.793, "c": 12.68}, "sites": [["Ti", "2a", 0, 0, 0], ["Ti", "4j", 0.5, 0, 0.3864], ["Pt", "8l", 0, 0.2942, 0.3291], ["Si", "4h", 0, 0.1779, 0.5], ["Si", "4i", 0, 0, 0.218]], "relaxed_in": "r²SCAN", "starting_structure": "a guess, made by putting other elements into a known structure and scaling its cell"}, "values": {"sites": {"Ti1": {"Vzz_1e21_V_per_m2": -2.47, "asymmetry": 0.96, "isotope": "49Ti", "quadrupole_coupling_size_MHz": 14.7, "highest_NQR_line_MHz": 2.84}, "Ti2": {"Vzz_1e21_V_per_m2": -2.04, "asymmetry": 0.57, "isotope": "49Ti", "quadrupole_coupling_size_MHz": 12.2, "highest_NQR_line_MHz": 2.52}, "Pt": {"Vzz_1e21_V_per_m2": -9.46, "asymmetry": 0.31, "Vzz_axis": "at 33° to its shortest bond (to Si)"}, "Si1": {"Vzz_1e21_V_per_m2": -3.5, "asymmetry": 0.73}, "Si2": {"Vzz_1e21_V_per_m2": 1.9, "asymmetry": 0.81}}}, "ground_state": {"method": "r²SCAN", "program": "dft", "energy_above_hull_meV_per_atom": 99, "magnetic_order": "antiferromagnetic"}, "notes_on_the_results": {"notes": ["By Löwdin's projections in the DFT code, Pt's d orbitals hold 8.98 electrons, and dxy + dx²−y² − (dxz + dyz)/2 − dz² is +0.03, with z along the axis of Vzz. These counts move charge from anions to cations, so they compare only between sites with like neighbours, and to about 0.03 electron. A positive imbalance makes Vzz more positive, but uneven p orbitals, which aren't counted, often outweigh it.", "The gradient at Pt is what is left of large parts that cancel.", "At Ti1, Ti2, Si1 and Si2, a coarser mesh of k-points may change the gradient by up to a quarter, or by 0.04 × 10²¹ V/m² where it is small.", "Where the asymmetry is near 1, Vzz's sign and axis say little."]}, "run_times": {"this_property": ["r²SCAN single point with electric field gradients (22 atoms, 560 k-points, spin-polarised): 4.2 min on 16 vCPUs (Intel Xeon).", "r²SCAN single point with electric field gradients on a coarser k-mesh as a check (22 atoms, 280 k-points, spin-polarised): 36 s on 16 vCPUs (Intel Xeon).", "r²SCAN single point (22 atoms, 280 k-points, spin-polarised): 68 s on 16 vCPUs (AMD EPYC).", "Together these used 95 vCPU-minutes."]}}